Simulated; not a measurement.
{"formula": "LaScS3", "space_group": "Pnma", "property": "Raman spectrum", "method": {"name": "harmonic modes at Γ, from force constants, Born charges and Raman tensors by perturbation theory in r²SCAN, with Placzek's formula for a powder's areas at 532 nm and 300 K, off resonance", "program": "The DFT code, with our own scripts for the modes, their symmetries and their areas", "known_error": "In our tests on 40 insulators, half of 110 measured Raman lines were met within 1.4%, and nine in ten within 7%; the line of largest area was the one that is measured strongest in 8 of 10 crystals (whose spectra we took from memory), and no efficiency was set against a measured one."}, "notes": ["Strongest means of largest area. Widths aren't calculated, and a narrow line may stand taller.", "Only a few kinds of bond are examined in naming a mode's motion, so it may also stretch others.", "The remaining notes are on the crystal's structure and ground state.", "The gap in r²SCAN is typically 20 to 30% too narrow, by our tests."], "caution": "Some of these results are doubtful; see the notes after them.", "values": {"lines_allowed_by_symmetry": 24, "strongest_line_cm-1": 175, "strongest_line_percent_of_area": 12, "strongest_line_efficiency_1e-9_per_cm_per_sr": 230, "total_efficiency_1e-9_per_cm_per_sr": 1900, "lines": [{"frequency_cm-1": 74, "symmetry": "B2g", "area_percent_of_strongest": 1, "kinetic_energy_and_motion": "La 91%"}, {"frequency_cm-1": 82, "symmetry": "Ag", "area_percent_of_strongest": 25, "kinetic_energy_and_motion": "La 91%"}, {"frequency_cm-1": 86, "symmetry": "B3g", "area_percent_of_strongest": 22, "kinetic_energy_and_motion": "La 96%"}, {"frequency_cm-1": 93, "symmetry": "B1g", "area_percent_of_strongest": 2, "kinetic_energy_and_motion": "La 73%, S 27%"}, {"frequency_cm-1": 98, "symmetry": "Ag", "area_percent_of_strongest": 20, "kinetic_energy_and_motion": "La 87%"}, {"frequency_cm-1": 117, "symmetry": "B2g", "area_percent_of_strongest": 92, "kinetic_energy_and_motion": "La 86%"}, {"frequency_cm-1": 153, "symmetry": "Ag", "area_percent_of_strongest": 85, "kinetic_energy_and_motion": "S 90%"}, {"frequency_cm-1": 162, "symmetry": "B1g", "area_percent_of_strongest": 29, "kinetic_energy_and_motion": "S 86%"}, {"frequency_cm-1": 164, "symmetry": "B2g", "area_percent_of_strongest": 40, "kinetic_energy_and_motion": "S 91%"}, {"frequency_cm-1": 172, "symmetry": "B3g", "area_percent_of_strongest": 3, "kinetic_energy_and_motion": "S 98%"}, {"frequency_cm-1": 175, "symmetry": "Ag", "area_percent_of_strongest": 100, "kinetic_energy_and_motion": "S 97%"}, {"frequency_cm-1": 185, "symmetry": "B2g", "area_percent_of_strongest": 4, "kinetic_energy_and_motion": "S 91%"}, {"frequency_cm-1": 206, "symmetry": "B1g", "area_percent_of_strongest": 28, "kinetic_energy_and_motion": "S 90%"}, {"frequency_cm-1": 223, "symmetry": "Ag", "area_percent_of_strongest": 36, "kinetic_energy_and_motion": "S 96%"}, {"frequency_cm-1": 238, "symmetry": "B3g", "area_percent_of_strongest": 23, "kinetic_energy_and_motion": "S 98%"}, {"frequency_cm-1": 246, "symmetry": "Ag", "area_percent_of_strongest": 85, "kinetic_energy_and_motion": "S 96%"}, {"frequency_cm-1": 252, "symmetry": "B2g", "area_percent_of_strongest": 72, "kinetic_energy_and_motion": "S 96%"}, {"frequency_cm-1": 265, "symmetry": "B1g", "area_percent_of_strongest": 10, "kinetic_energy_and_motion": "S 99%; stretches Sc–S"}, {"frequency_cm-1": 269, "symmetry": "B3g", "area_percent_of_strongest": 57, "kinetic_energy_and_motion": "S 100%; stretches Sc–S"}, {"frequency_cm-1": 274, "symmetry": "Ag", "area_percent_of_strongest": 87, "kinetic_energy_and_motion": "S 100%; stretches Sc–S"}, {"frequency_cm-1": 277, "symmetry": "B2g", "area_percent_of_strongest": 5, "kinetic_energy_and_motion": "S 99%"}, {"frequency_cm-1": 337, "symmetry": "B2g", "area_percent_of_strongest": 6, "kinetic_energy_and_motion": "S 100%; stretches Sc–S"}, {"frequency_cm-1": 340, "symmetry": "B1g", "area_percent_of_strongest": 3, "kinetic_energy_and_motion": "S 98%; stretches Sc–S"}, {"frequency_cm-1": 357, "symmetry": "B3g", "area_percent_of_strongest": "<1", "kinetic_energy_and_motion": "S 100%; stretches Sc–S"}], "optical_modes_by_where_symmetry_allows_them": {"Raman": "7Ag + 5B1g + 7B2g + 5B3g", "infrared": "9B1u + 7B2u + 9B3u", "neither Raman nor infrared": "8Au"}, "mean_electronic_permittivity": 7.15}, "structure": {"cell": {"a": 7.205, "b": 9.639, "c": 6.588}, "sites": [["La", "4c", 0.0929, 0.25, 0.4677], ["Sc", "4a", 0, 0, 0], ["S", "4c", 0.468, 0.25, 0.6172], ["S", "8d", 0.1897, 0.558, 0.6825]], "relaxed_in": "r²SCAN", "starting_structure": "a calculated one from the Materials Project"}, "ground_state": {"method": "r²SCAN", "program": "dft", "energy_above_hull_meV_per_atom": 0, "magnetic_order": "none"}, "notes_on_the_results": {"notes": ["The line at 117 cm⁻¹ is 92% as strong as the strongest, so a small error could make them change places.", "In the vibration at 175 cm⁻¹, with the largest move of an atom taken as 0.1 Å, the first-order changes of length include 0.00 to +0.02 Å for Sc–S (2.54 to 2.60 Å long, and changing most at 2.54) and −0.07 to +0.04 Å for La–S (2.88 to 3.36 Å long, and changing most at 2.88).", "For the three strongest lines, the sites with at least 15% of the kinetic energy are: S1 (71%) and S2 (26%) in the Ag line at 175 cm⁻¹; La (86%) in the B2g line at 117 cm⁻¹; S2 (78%) and S1 (21%) in the Ag line at 274 cm⁻¹. An element's sites are numbered in the structure's order.", "With a least direct gap of only 2.06 eV in r²SCAN, the Raman strengths are rough, and in our test a gap of 1.2 eV gave ZnO the wrong strongest line. They grow fast as a gap narrows, so any error in the gap shows in them, and a laser of 2.33 eV that is near the real gap, or above it, gives other strengths, by resonance.", "A separate calculation of its harmonic spectrum, by frozen waves, found no imaginary mode at its own wavevectors."]}, "run_times": {"this_property": ["r²SCAN DFPT Γ-point phonons, permittivity and Born charges with their ground state (20 atoms, 36 k-points, further k-points of its own for the field's response): 7.4 min on 4 vCPUs (Intel Xeon Platinum 8124M).", "r²SCAN DFPT Raman tensors and χ⁽²⁾ with their ground state (20 atoms, 48 k-points, further k-points of its own for the field's response): 4.2 min on 16 vCPUs (Intel Xeon).", "Together these used 97 vCPU-minutes."]}}